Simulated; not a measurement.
{"formula": "Bi3InO7", "space_group": "C222_1", "property": "a calculation that gave no result", "of": {"calculation": "the study of a defect", "settings": {"put": "vacancy", "on": "Bi", "light": true}}, "method": {"name": "the study of a defect, for the crystal as relaxed in r²SCAN", "program": "dft"}, "notes": ["The remaining notes are on the crystal's structure and ground state.", "The gap of an oxide of Zn, Cd, In or tetravalent Sn in r²SCAN is often half the real one."], "structure": {"cell": {"a": 7.806, "b": 10.663, "c": 7.648}, "sites": [["Bi", "4a", 0.0421, 0, 0], ["Bi", "8c", 0.231, 0.2653, 0.765], ["In", "4a", 0.5083, 0, 0], ["O", "4b", 0, 0.1488, 0.25], ["O", "4b", 0, 0.5913, 0.25], ["O", "4b", 0, 0.8502, 0.25], ["O", "8c", 0.1988, 0.357, 0.04], ["O", "8c", 0.2182, 0.3849, 0.4471]], "relaxed_in": "r²SCAN", "starting_structure": "a calculated one from the Alexandria database"}, "ground_state": {"method": "r²SCAN", "program": "dft", "energy_above_hull_meV_per_atom": 87, "magnetic_order": "none"}, "notes_on_the_results": {"notes": ["Across so narrow a gap the permittivity is found on a coarse k-mesh, and there a polar vibration is imaginary, at 480i cm⁻¹. Either the crystal would distort or that mesh is too coarse.", "The remaining notes are on the crystal's structure and ground state.", "The crystal lies 87 meV per atom above another structure of this formula, one from our own calculations in space group Ima2."]}, "run_times": {"this_calculation": ["r²SCAN single point (22 atoms, 36 k-points): 17 s on 4 vCPUs (AMD EPYC).", "HSE06 single point with band energies, 4 runs (22 atoms, 48 k-points): from 3.8 min (bands at 5 k-points) to 11 min (bands at 19 k-points) on 16 vCPUs (AMD EPYC), summing to 34 min.", "r²SCAN single point with band energies (22 atoms, 64 k-points, bands at 4 k-points): 26 s on 4 vCPUs (AMD EPYC).", "r²SCAN DFPT permittivity and Born charges with their ground state (22 atoms, 36 k-points): 5.9 min on 16 vCPUs (AMD EPYC).", "r²SCAN DFPT Γ-point phonons with their ground state (22 atoms, 36 k-points): 91 min on 16 vCPUs (AMD EPYC).", "Together these used 35 vCPU-hours."]}}